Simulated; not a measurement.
{"formula": "MgZn7Se8", "space_group": "F-43m", "property": "dielectric response", "method": {"name": "r²SCAN perturbation theory, at 0 K", "program": "dft", "known_error": "In our tests against measurements, in r²SCAN, electronic permittivities of main-group and closed-shell compounds were typically 4% too high (65 crystals), and static ones under 20 were 4% off (85, mostly measured at room temperature)."}, "notes": ["The indices and the reflectance, at normal incidence, hold well below the gap and above the vibrations, and the polarisability is by Clausius and Mossotti's relation.", "Tensors have x along a and y in the plane of a and b, and a Born tensor is that of the atom at its site's listed position, with a row for each direction of the field. An element's sites are numbered in the structure's order.", "The listed frequencies are harmonic, at Γ and transverse, with each degenerate set given once. Stability away from Γ wasn't calculated.", "The static permittivity is for a cell that keeps its shape, so it leaves out any part from a piezoelectric strain.", "The remaining notes are on the crystal's structure and ground state.", "The gap in r²SCAN is typically 20 to 30% too narrow, by our tests."], "values": {"static_permittivity": 9.14, "electronic_permittivity": 6.11, "ionic_permittivity": 3.04, "refractive_index": 2.47, "principal_refractive_indices": [2.471, 2.471, 2.471], "birefringence": 0.0, "reflectance_below_the_gap": 0.18, "electronic_polarisability_Å3_per_formula_unit": 55.7, "static_permittivity_tensor": [[9.14, 0, 0], [0, 9.14, 0], [0, 0, 9.14]], "electronic_permittivity_tensor": [[6.11, 0, 0], [0, 6.11, 0], [0, 0, 6.11]], "born_charges_e": [{"site": "Mg", "mean": 1.92}, {"site": "Zn1", "mean": 2.07}, {"site": "Zn2", "mean": 2.06, "tensor": [[2.19, 0, 0], [0, 1.99, -0.1], [0, -0.1, 1.99]]}, {"site": "Se1", "mean": -2.0, "tensor": [[-2.0, 0.12, 0.12], [0.12, -2.0, 0.12], [0.12, 0.12, -2.0]]}, {"site": "Se2", "mean": -2.08}], "infrared_active_frequencies_cm-1": [58, 75, 173, 198, 199, 204, 210, 311], "permittivity_that_each_adds": [0.0, 0.01, 0.01, 1.73, 0.07, 0.48, 0.48, 0.26], "other_optical_frequencies_cm-1": [54, 55, 71, 171, 191, 192, 200, 204, 206, 210], "highest_polar_longitudinal_frequency_cm-1": 320}, "structure": {"cell": {"a": 11.402}, "sites": [["Mg", "4a", 0, 0, 0], ["Zn", "4b", 0.5, 0.5, 0.5], ["Zn", "24g", 0, 0.25, 0.25], ["Se", "16e", 0.128, 0.128, 0.128], ["Se", "16e", 0.6251, 0.6251, 0.6251]], "relaxed_in": "r²SCAN", "starting_structure": "an ordered model of a disordered alloy, made by putting other elements into a structure from the Materials Project or the Crystallography Open Database and relaxing it with the learned potential PET-OMat"}, "ground_state": {"method": "r²SCAN", "program": "dft", "energy_above_hull_meV_per_atom": 9, "magnetic_order": "none"}, "notes_on_the_results": {"notes": ["Of the 3.04 that the ions add to the mean permittivity, 1.73 comes from the vibration at 198 cm⁻¹ (kinetic energy 51% Zn and 49% Se), 0.48 from that at 210 cm⁻¹ (58% Se and 42% Zn) and 0.48 from that at 204 cm⁻¹ (54% Se and 46% Zn). The polar vibrations' mean frequency, weighted by what each adds and taken over inverse squares, is 206 cm⁻¹. That leaves out those under 198 cm⁻¹, which together add only 0.02.", "The lowest optical vibration's kinetic energy is 52% Zn and 48% Se, and the highest one's 82% Mg and 17% Se."]}, "run_times": {"this_property": ["r²SCAN DFPT Γ-point phonons, permittivity and Born charges with their ground state (16 atoms, 4×4×4 k-mesh, 4×4×4 k-mesh for the density and further k-points of its own for the field's response): 81 s on 16 vCPUs (AMD EPYC)."]}}